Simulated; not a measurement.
{"formula": "Sc3Rh4In", "space_group": "R-3m", "property": "relaxed structure and formation energy", "method": {"name": "r²SCAN", "program": "dft", "known_error": "On alloys and other crystals with few anions or none in our tests, it missed measured formation enthalpies by 0.05 eV per atom and volumes by 1.5% on average. Its competing phases and elements may have used one too. Put on one zero, their energies agreed within 0.13 meV per atom in nine of ten, but about one magnetic run in fifty ended in another state."}, "notes": ["A learned potential took the relaxation's first steps, and DFT finished it. No distortion of lower symmetry was looked for, except any that an order of spins or orbitals brings, so the crystal may be unstable against one.", "The hull is built from a list of measured and predicted phases of these elements, in the same method. Most of those were relaxed by a learned potential and then loosely by DFT, which in a few left the potential's cell as it was.", "In our tests the cohesive energies of 22 transition metals missed by 0.4 eV per atom on average, and a compound carries its elements' errors in proportion.", "The states at the Fermi level are averaged over about 0.1 eV.", "A label such as Sc1 counts that element's sites, in the structure's order.", "The formation energy is relative to hcp Sc (ferromagnetic in r²SCAN, unlike the real metal; the moments lower it by about 40 meV per atom), fcc Rh and tetragonal In."], "structure": {"cell": {"a": 4.531, "c": 22.16}, "sites": [["Sc", "3a", 0, 0, 0], ["Sc", "6c", 0, 0, 0.2473], ["Rh", "6c", 0, 0, 0.1225], ["Rh", "6c", 0, 0, 0.3735], ["In", "3b", 0, 0, 0.5]], "relaxed_in": "r²SCAN", "before_relaxation": {"source": "a calculated one from the Alexandria database", "space_group": "R-3m", "cell": {"a": 4.56, "c": 22.34}, "sites": [["Sc", "3a", 0, 0, 0], ["Sc", "6c", 0, 0, 0.2476], ["Rh", "6c", 0, 0, 0.1224], ["Rh", "6c", 0, 0, 0.3734], ["In", "3b", 0, 0, 0.5]]}}, "values": {"formation_energy_eV_per_atom": -0.996, "energy_above_hull_meV_per_atom": 12, "cohesive_energy_eV_per_atom": 5.53, "band_gap_eV": 0.0, "states_at_fermi_level_per_eV_per_atom": 0.2, "unenhanced_sommerfeld_coefficient_mJ_per_K2_per_mol_of_atoms": 0.48, "density_g_per_cm3": 8.36, "volume_Å3_per_atom": 16.42, "magnetic_order": "none", "dimensions_of_bonding": 3, "is_polar": false, "nearest_neighbours_Å": {"Sc–Rh": 2.71, "Rh–In": 2.79}, "neighbours": {"Sc1": "8 Rh (2 at 2.71 and 6 at 2.76 Å) and 6 Sc at 3.24 Å", "Sc2": "8 Rh at 2.74 to 2.81 Å, 3 In at 3.17 Å and 3 Sc at 3.24 Å", "Rh1": "5 Sc (1 at 2.71, 3 at 2.74 and 1 at 2.77 Å), 3 In at 2.79 Å and 6 Rh (3 at 3.19 and 3 at 3.27 Å)", "Rh2": "7 Sc (3 at 2.76, 1 at 2.80 and 3 at 2.81 Å), 1 In at 2.80 Å and 6 Rh (3 at 3.17 and 3 at 3.19 Å)", "In": "8 Rh (6 at 2.79 and 2 at 2.80 Å) and 6 Sc at 3.17 Å"}, "lowest_mixture_of_other_formulas": [{"formula": "ScRh", "space_group": "Pm-3m", "share_of_atoms": 0.5, "formation_energy_eV_per_atom": -1.075, "structure_is_from": "the Materials Project"}, {"formula": "ScRh2In", "space_group": "Fm-3m", "share_of_atoms": 0.5, "formation_energy_eV_per_atom": -0.926, "structure_is_from": "the Materials Project"}], "energy_above_that_mixture_meV_per_atom": 5}, "notes_on_the_results": {"notes": ["The crystal lies 12 meV per atom above another structure of this formula, one from our own calculations in space group Im-3m. That structure has a formation energy of −1.007 eV per atom and 16.4 Å³ per atom, and is listed with 8 atoms in its primitive cell. On its own mesh of k-points, that structure's gap is zero in r²SCAN.", "The relaxed crystal is itself among the listed phases, one from Alexandria.", "No lower state came from starting with parallel spins.", "It has no gap, as the valence and conduction bands overlap, by at least 0.29 eV."]}, "run_times": {"relaxation_and_ground_state": ["The learned potential PET-MAD, first guess at the structure, which DFT may not use (8 atoms): 12 s on 4 vCPUs (AMD EPYC).", "r²SCAN single point, 5 runs (8 atoms): from 9 s (256 k-points, light settings) to 15 s (864 k-points) on 4 vCPUs (AMD EPYC), summing to 57 s.", "r²SCAN relaxation (8 atoms, 256 k-points, 5 steps): 20 s on 4 vCPUs (AMD EPYC).", "r²SCAN single point with band energies, 2 runs (8 atoms, 392 k-points): 11 s (bands at 180 k-points) and 17 s (bands at 663 k-points) on 16 vCPUs (AMD EPYC).", "r²SCAN single point with band energies, 2 runs (8 atoms, 392 k-points): 10 s (bands at 11 k-points) and 14 s (bands at 25 k-points) on 4 vCPUs (AMD EPYC).", "Together these used 15 vCPU-minutes."]}}